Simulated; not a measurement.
{"formula": "KTlMnCl4", "space_group": "P2_1/m", "property": "Bader charges", "method": {"name": "r²SCAN+U+rVV10 (U = 1.7 eV on Mn), with Bader's analysis of the density", "program": "our DFT code", "known_error": "In our tests on over 100 crystals, our DFT code's and VASP's mean charges of an element differed by 0.01 e in the median, and by about 0.3 e at most, in perchlorates, where our DFT code's match a calculation with all the electrons."}, "notes": ["A Bader charge is not an oxidation state: in a salt it's usually smaller, and in an alloy it also counts how the atoms share the space.", "Our own script averages the atoms' charges, and gives any maximum of the density on a bond between two like atoms of a non-metal or metalloid to those atoms.", "The values leave out spin–orbit coupling.", "The remaining notes are on the crystal's structure and ground state.", "In our tests on five chlorides and bromides, the gap in r²SCAN with a U was up to 1.5 eV too narrow.", "With spin–orbit coupling a gap in r²SCAN+U+rVV10 is usually too narrow, so it needn't be nearer the real one than the gap without.", "r²SCAN+U+rVV10 can choose the wrong magnetic order, or give one to a crystal that really has none."], "values": {"mean_charges_e": {"K": 0.86, "Tl": 0.78, "Mn": 1.37, "Cl": -0.75}, "mean_basin_volumes_Å3": {"K": 21.1, "Tl": 31.5, "Mn": 13.5, "Cl": 34.1}}, "structure": {"cell": {"a": 7.142, "b": 6.953, "c": 8.633, "beta": 108.6}, "sites": [["K", "2e", 0.2216, 0.25, 0.0572], ["Tl", "2e", 0.2672, 0.25, 0.5656], ["Mn", "2e", 0.7739, 0.25, 0.2013], ["Cl", "2e", 0.5827, 0.25, 0.3772], ["Cl", "2e", 0.5838, 0.25, 0.9225], ["Cl", "4f", -0.0026, 0.4937, 0.7452]], "relaxed_in": "r²SCAN+U+rVV10 (U = 1.7 eV on Mn)", "starting_structure": "a calculated one from the Alexandria database"}, "ground_state": {"method": "r²SCAN+U+rVV10", "program": "our DFT code", "energy_above_hull_meV_per_atom": 59, "magnetic_order": "antiferromagnetic"}, "run_times": {"this_property": ["Our DFT code, r²SCAN+U+rVV10 single point with Bader charges (28 atoms, 48 k-points, spin-polarised): 66 s on 16 vCPUs (AMD EPYC)."]}}